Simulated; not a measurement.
{"formula": "AgAu3Sn", "space_group": "Cmcm", "property": "orbital make-up of the electronic states", "method": {"name": "r²SCAN, with Löwdin's projections of the states", "program": "our DFT code", "known_error": "In our tests on 61 crystals, our DFT code and VASP agreed within 0.05 eV on a centre and 1 point on a share nine times in ten, but another choice of orbitals often changes a share by 10 to 60% of itself, and typically moves a centre by 0.1 eV, or by 0.3 for an early metal's d and 0.7 for a metal's p."}, "notes": ["Our DFT code projects the states on free atoms' orbitals, made orthogonal by Löwdin's method, and our own script averages over energy, so counts and shares are approximate.", "A shell's centre is the mean energy of the middle 80% of its filled states, over all its element's atoms, and its marks are the means around their 10% and 90% points. Its count includes its share of the bonds, so a formally empty shell has one too.", "Energies are from the Fermi level, and states are counted down to −12 eV, or −17 for Sn 5s and Sn 5p. A shell may have gaps between its marks, so its centre is a mean and needn't be a level. Weight in a distant band can pull a mark far out, and the centre too.", "Densities of states are of both spins, and are converged to about 5%, except beside narrow peaks and in dips. Those at the Fermi level are averaged over about 0.1 eV, so beside a steep edge they take in its tail.", "These states are calculated without spin–orbit coupling, which would split Au 5d and Sn 5p."], "caution": "Some of these results are doubtful; see the notes after them.", "values": {"filled_shells": {"Ag 4d": {"electrons_per_atom": 9.9, "centre_eV": -4.6, "lower_mark_eV": -6.1, "upper_mark_eV": -3.1}, "Au 5d": {"electrons_per_atom": 9.7, "centre_eV": -4.54, "lower_mark_eV": -6.1, "upper_mark_eV": -2.9}, "Sn 5s": {"electrons_per_atom": 1.7, "centre_eV": -7.19, "lower_mark_eV": -9.8, "upper_mark_eV": -1.0}, "Sn 5p": {"electrons_per_atom": 2.9, "centre_eV": -4.08, "lower_mark_eV": -7.0, "upper_mark_eV": -0.8}}, "states_at_the_fermi_level_per_eV_per_atom": 0.27, "mean_states_per_eV_per_atom_in_ranges_from_the_fermi_level": {"−1.5 to 0 eV": 0.33, "−0.3 to 0 eV": 0.32, "0 to 0.3 eV": 0.27, "0 to 1.5 eV": 0.27}, "shares_at_the_fermi_level_percent": {"Sn 5p": 25, "Au 5d": 16, "Sn 5s": 8, "Ag 4d": 4, "the rest": 47}, "states_at_the_fermi_level_per_eV_per_atom_of_its_element": {"Ag 4d": 0.049, "Au 5d": 0.071, "Sn 5s": 0.11, "Sn 5p": 0.34}}, "structure": {"cell": {"a": 5.108, "b": 14.507, "c": 5.127}, "sites": [["Ag", "4c", 0, 0.1454, 0.25], ["Au", "4c", 0, 0.5513, 0.25], ["Au", "4c", 0, 0.7492, 0.25], ["Au", "4c", 0, 0.9487, 0.25], ["Sn", "4c", 0, 0.3527, 0.25]], "relaxed_in": "r²SCAN", "starting_structure": "a calculated one from the Alexandria database"}, "ground_state": {"method": "r²SCAN", "program": "our DFT code", "energy_above_hull_meV_per_atom": 60, "magnetic_order": "none"}, "notes_on_the_results": {"notes": ["Within 1.5 eV of the Fermi level the density of states, per eV and atom and averaged over about 0.1 eV, is highest (0.36) at −0.25 eV. Within 1.5 eV of the Fermi level it is lowest (0.24) at +0.80 eV.", "The rest of the states lies in shells that aren't named, such as most elements' outer s, or in no orbital, as between the atoms. At the Fermi level it is so large that the named shells are a poor description. Most metals' empty p shells aren't projected on, so their neighbours' counts and shares take in part of that weight.", "The remaining notes are on the crystal's structure and ground state.", "The crystal's relaxation began in space group C2/c with 10 atoms in the primitive cell, and ended within 0.03 Å of the higher symmetry of space group Cmcm."]}, "run_times": {"this_property": ["Our DFT code, r²SCAN single point with density of states (10 atoms, 448 k-points, 2,548-point k-mesh for the density of states): 61 s on 16 vCPUs (AMD EPYC)."]}}